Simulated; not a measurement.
{"formula": "Ba4Ag2Zn", "space_group": "I4/mmm", "property": "plasma frequency and Fermi velocity", "method": {"name": "r²SCAN", "program": "The DFT code and BoltzTraP2 26.3.1", "known_error": "In our tests on 28 metals, its plasma frequencies missed the measured ones by 13% in the median and were mostly too high, most of all in the magnets Fe and FeSn, at 1.7 and 2.6 times the measured."}, "notes": ["BoltzTraP2 interpolated the bands from 84 irreducible k-points. The sums over the Fermi surface are at 300 K, without spin–orbit coupling. The plasma frequency is Drude's, unscreened. All electrons are taken to have one mean free path λ, which isn't calculated. Correlations that make electrons heavier are left out."], "structure": {"cell": {"a": 8.135, "c": 8.172}, "sites": [["Ba", "8f", 0.25, 0.25, 0.25], ["Ag", "4c", 0, 0.5, 0], ["Zn", "2a", 0, 0, 0]], "relaxed_in": "r²SCAN", "starting_structure": "a calculated one from the Alexandria database"}, "values": {"plasma_frequency_eV": 3.74, "rms_fermi_velocity_1e5_m_per_s": 4.42, "resistivity_times_mean_free_path_1e-16_ohm_m2": 16.2, "lowest_plasma_frequency_eV": 3.65, "highest_plasma_frequency_eV": 3.91, "resistivity_times_mean_free_path_along_best_axis_1e-16_ohm_m2": 15.0, "resistivity_times_mean_free_path_along_worst_axis_1e-16_ohm_m2": 16.9}, "ground_state": {"method": "r²SCAN", "program": "dft", "energy_above_hull_meV_per_atom": 63, "magnetic_order": "none"}, "notes_on_the_results": {"notes": ["The plasma frequency is 3.65 eV in the ab plane and 3.91 along c, with a root mean square of 3.74. On their own k-mesh, these sums have 1.06 states per eV and atom at the Fermi level.", "The resistivity times λ is 16.9 × 10⁻¹⁶ Ω m² in the ab plane and 15.0 along c, with a harmonic mean of 16.2."]}, "run_times": {"this_property": ["r²SCAN single point with band energies, 2 runs (7 atoms, 192 k-points): 19 s (bands at 36 k-points) and 24 s (bands at 84 k-points) on 4 vCPUs (AMD EPYC).", "r²SCAN single point with band energies (7 atoms, 192 k-points, bands at 320 k-points): 22 s on 16 vCPUs (AMD EPYC).", "BoltzTraP2, band interpolation and Boltzmann transport, 2 runs (7 atoms, 5 bands): 4 s (36 irreducible k-points) and 4 s (84 irreducible k-points) on 4 vCPUs (AMD EPYC).", "Together these used 9.3 vCPU-minutes."]}}